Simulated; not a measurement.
{"formula": "GaGeV8S16", "space_group": "P-4m2", "property": "magnetic ground state among collinear orders", "method": {"name": "r²SCAN", "program": "dft", "known_error": "On insulators without a U in our tests, it told rightly whether a magnet has a net moment or is an antiferromagnet in 124 of 135, missed measured ordered moments by 0.4 μB on average, and gave an order to 9 of 22 that really have none. Its competing phases and elements may have used any of our builds. Put on one zero, their energies agreed within 0.13 meV per atom in nine of ten, but about one magnetic run in fifty ended in another state."}, "notes": ["The moments are spins alone, and a site's is that within a sphere whose radius is about 0.4 of its atom's shortest bond.", "A label such as V1 counts that element's sites, in the structure's order."], "caution": "Some of these results are doubtful; see the notes after them.", "values": {"magnetic_order": "ferrimagnetic", "kind_of_order_is_decided_in_this_method": true, "net_moment_μB_per_formula_unit": 5.0, "magnetisation_T": 0.13, "site_moments_μB": {"V1": [1.36, -1.36], "V2": [1.17, 1.13], "S1": [0.04, -0.04], "S2": -0.03, "S4": -0.1}, "list_of_orders": [{"order": "the ground state's order (spins opposed in all of the V1–V1 pairs at 2.83 Å, half at 2.86 Å, none of the V2–V2 pairs at 2.88 Å and half of the V1–V2 pairs at 3.98 Å)", "energy_meV_per_magnetic_atom": -3.4}, {"order": "parallel spins", "energy_meV_per_magnetic_atom": 0}, {"order": "spins opposed in none of the V1–V1 pairs at 2.83 Å, none at 2.86 Å, 2/3 of the V2–V2 pairs at 2.88 Å and none of the V1–V2 pairs at 3.98 Å", "energy_meV_per_magnetic_atom": 1.7}]}, "structure": {"cell": {"a": 6.9, "c": 9.719}, "sites": [["Ga", "1a", 0, 0, 0], ["Ge", "1c", 0.5, 0.5, 0.5], ["V", "4j", 0.2169, 0, 0.3924], ["V", "4k", 0.2901, 0.5, 0.8956], ["S", "4j", 0.2535, 0, 0.6262], ["S", "4j", 0.2745, 0, 0.1337], ["S", "4k", 0.2348, 0.5, 0.6357], ["S", "4k", 0.2434, 0.5, 0.1289]], "relaxed_in": "r²SCAN", "starting_structure": "a calculated one from the Materials Project"}, "ground_state": {"method": "r²SCAN", "program": "dft", "energy_above_hull_meV_per_atom": 2}, "notes_on_the_results": {"notes": ["By their coarse meshes of k-points, the list's energies can be several meV off.", "Spins are parallel out to 2.89 Å, and opposed in half of the V1–V1 pairs at 2.98 Å and in all at 2.99 Å.", "This is the lowest state found from 47 collinear starts. The list's distances and energies, per V, are from rougher runs with fewer k-points, on the structure relaxed from parallel spins. With the two compared states relaxed and with the full k-points, this state lies 19.8 meV per V below parallel spins. The list leaves out further states, from +4.5 up.", "In its magnetic order, a distortion strains the crystal by up to 0.3% and shifts atoms by up to 0.03 Å, which is averaged out in the structure that is given. Before that averaging, V1 has 6 S at 2.28 to 2.56 Å.", "Calculated moments can open a gap as narrow as this crystal's in one that is really a metal, as r²SCAN's do in TaSe₂, though a real gap may also be wider."]}}